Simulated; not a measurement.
{"formula": "La3Ru4Ga4", "space_group": "I-43m", "property": "electric field gradients and quadrupole couplings", "method": {"name": "r²SCAN", "program": "dft", "known_error": "In our tests on 74 crystals, 83 quadrupole couplings of various elements lay typically 10% from the measured ones, and within 25% four times in five, though small ones can be far off."}, "notes": ["The gradients are for atoms at rest. Vzz is the tensor's principal value of largest size. A coupling is the size of eQVzz/h, for the isotope's tabulated quadrupole moment Q (Stone, IAEA, INDC(NDS)-0833, 2021)."], "caution": "Some of these results are doubtful; see the notes after them.", "values": {"sites": {"La": {"Vzz_1e21_V_per_m2": -18.6, "asymmetry": 0.0, "isotope": "139La", "quadrupole_coupling_size_MHz": 92.4, "highest_NQR_line_MHz": 19.8}, "Ru": {"Vzz_1e21_V_per_m2": -5.52, "asymmetry": 0.0, "isotope": "101Ru", "quadrupole_coupling_size_MHz": 61.4, "highest_NQR_line_MHz": 18.4}, "Ga": {"Vzz_1e21_V_per_m2": -7.69, "asymmetry": 0.0, "Vzz_axis": "along ⟨111⟩ (towards a neighbouring Ru)", "isotope": "69Ga", "quadrupole_coupling_size_MHz": 31.8, "highest_NQR_line_MHz": 15.9}}}, "structure": {"cell": {"a": 7.699}, "sites": [["La", "6b", 0, 0.5, 0.5], ["Ru", "8c", 0.1245, 0.1245, 0.1245], ["Ga", "8c", 0.3078, 0.3078, 0.3078]], "relaxed_in": "r²SCAN", "starting_structure": "a calculated one from the Alexandria database"}, "ground_state": {"method": "r²SCAN", "program": "dft", "energy_above_hull_meV_per_atom": 29, "magnetic_order": "none"}, "notes_on_the_results": {"notes": ["Among the atoms of Ga, Vzz lies along 4 different directions.", "By Löwdin's projections, Ga's p orbital along the axis of Vzz holds 0.77 electrons, and the two across it 0.73 each on average. These counts move charge from anions to cations, so they compare only between sites with like neighbours, and to about 0.03 electron. In our tests an imbalance of under 0.2 electron followed the gradient poorly.", "At La and Ru, a coarser mesh of k-points may change the gradient by up to a quarter, or by 0.04 × 10²¹ V/m² where it is small."]}, "run_times": {"this_property": ["r²SCAN single point with electric field gradients, 2 runs (11 atoms): 21 s (8×8×8 k-mesh) and 32 s (10×10×10 k-mesh) on 4 vCPUs (AMD EPYC).", "r²SCAN single point (11 atoms, 8×8×8 k-mesh): 29 s on 4 vCPUs (AMD EPYC).", "Together these used 5.5 vCPU-minutes."]}}